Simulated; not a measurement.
{"formula": "Fr2UI6", "space_group": "Fm-3m", "property": "effective masses", "method": {"name": "r²SCAN+U without spin–orbit coupling or phonons, as the bare bands' conductivity masses, averaged over each edge's carriers at 300 K", "program": "The DFT code and BoltzTraP2 26.3.1"}, "notes": ["The distance to the next band is the least at one k-point, among the states within 0.1 eV of the edge.", "The masses are averaged over magnetic domains.", "The moments are held in their order, which a real crystal may have lost at 300 K. Another order, even of nearly the same energy, can halve or double a heavy mass.", "These masses can depend strongly on the U, and with the same U two codes differed by a quarter in one of our tests. Real carriers in such a crystal may hop as small polarons, which are left out.", "In reality an actinide's 5f bands are much changed by spin–orbit coupling and by correlation, which are left out, so the figures for any edge that is made of them are only a rough guide.", "The remaining notes are on the crystal's structure and ground state.", "Nearly all the compounds of Fr from which the hull is built are copies of like elements' compounds, so a missing competing phase is likelier than usual.", "The ground state's moments on uranium are the spins alone, without the orbital moments that spin–orbit coupling brings. The real moments on uranium, and their order, may be quite different, or they may vanish.", "In our tests on UO₂, CeO₂ and CeF₃, the gap in r²SCAN+U was about 1 to 3 eV too narrow (against the measured gaps in Chen and Kaltsoyannis, J. Phys. Chem. C 126, 11426, 2022; Lukens et al., Chemical Science, 2023; and Itoh et al., Journal of Luminescence, 2009).", "With spin–orbit coupling a gap in r²SCAN+U is usually too narrow, so it needn't be nearer the real one than the gap without.", "r²SCAN+U can choose the wrong magnetic order, or give one to a crystal that really has none."], "caution": "Some of these results are doubtful; see the notes after them.", "values": {"electron_mass_mₑ": 11, "electron_density_of_states_mass_mₑ": 7.8, "effective_density_of_conduction_states_at_300_K_per_cm3": 5.5e+20, "distance_to_the_next_conduction_band_of_its_spin_eV": 0.0, "hole_mass_mₑ": 4.0, "hole_density_of_states_mass_mₑ": 4.5, "effective_density_of_valence_states_at_300_K_per_cm3": 2.4e+20, "distance_to_the_next_valence_band_of_its_spin_eV": 0.0}, "structure": {"cell": {"a": 12.138}, "sites": [["Fr", "8c", 0.25, 0.25, 0.25], ["U", "4a", 0, 0, 0], ["I", "24e", 0.249, 0, 0]], "relaxed_in": "r²SCAN+U (U = 1 eV on uranium)", "starting_structure": "a guess, made by putting other elements into another crystal's structure, with its cell estimated from like compounds, by learned potentials and a fit to DFT's volumes"}, "ground_state": {"method": "r²SCAN+U", "program": "dft", "energy_above_hull_meV_per_atom": 0, "magnetic_order": "antiferromagnetic"}, "notes_on_the_results": {"notes": ["The gap of these bands, 1.50 eV, is well under HSE06's, 2.62, so their edges may be other states than the real ones, or have other shapes.", "The magnetic cell is twice as large as the crystal's primitive cell. That folds the bands, so the next band can be the same one, brought from another wavevector.", "The remaining notes are on the crystal's structure and ground state.", "The spins lie 8.6 Å or more apart and hardly couple, so they would be paramagnetic at all but the lowest temperatures.", "An order of the f orbitals strains the crystal by up to 0.4%, which is averaged out in the structure that is given.", "The ground state's band edges weren't searched for again with spin–orbit coupling, so its gap with that may be too wide."], "on_the_method": {"known_error": "We have no test on magnets or on bands as narrow as its electrons' and holes', whose masses depend strongly on the functional and the U, and whose real carriers often hop as small polarons."}}, "run_times": {"this_property": ["r²SCAN+U single point with band energies, 5 runs (18 atoms, 54 k-points, spin-polarised): from 3.5 min (bands at 24 k-points) to 10 min (bands at 320 k-points) on 16 vCPUs, summing to 31 min.", "BoltzTraP2, band interpolation and Boltzmann transport (18 atoms, 18 bands, 303 irreducible k-points): 4 s on 4 vCPUs (AMD EPYC).", "Together these used 8.3 vCPU-hours."]}}